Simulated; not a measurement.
{"formula": "Ba6Sr2Mg", "space_group": "C2/m", "property": "magnetic ground state among collinear orders", "method": {"name": "r²SCAN", "program": "dft", "known_error": "On metals with no moment on V to Ni or in an f shell in our tests, it told rightly whether a magnet has a net moment or is an antiferromagnet in 4 of 7, gave moments to 7 of 18 that have no magnetic order, and made weak magnets' moments several times too large. Its competing phases and elements may have used any of our builds. Put on one zero, their energies agreed within 0.13 meV per atom in nine of ten, but about one magnetic run in fifty ended in another state."}, "notes": ["The moments are spins alone, and a site's is that within a sphere whose radius is about 0.4 of its atom's shortest bond.", "A label such as Ba1 counts that element's sites, in the structure's order."], "structure": {"cell": {"a": 21.356, "b": 4.424, "c": 11.454, "beta": 99.1}, "sites": [["Ba", "4i", 0.1451, 0, 0.4551], ["Ba", "4i", 0.2811, 0, 0.1848], ["Ba", "4i", 0.4013, 0, 0.9084], ["Sr", "4i", 0.0386, 0, 0.751], ["Mg", "2d", 0, 0.5, 0.5]], "relaxed_in": "r²SCAN", "starting_structure": "a calculated one from the Alexandria database"}, "values": {"magnetic_order": "antiferromagnetic", "kind_of_order_is_decided_in_this_method": true, "net_moment_μB_per_formula_unit": 0.0}, "ground_state": {"method": "r²SCAN", "program": "dft", "energy_above_hull_meV_per_atom": 15}, "notes_on_the_results": {"notes": ["Spins are opposed in all of the Ba2–Ba3 pairs at 4.38 Å and in none of the Ba3–Ba3 pairs at 4.40 Å. Only some starts reach its moments, and DFT often gives such a metal moments that the real one lacks, so this one's may not be real.", "This is the lowest state found from 13 collinear starts. With the two compared states relaxed and with the full k-points, this state lies 35 meV per magnetic atom below parallel spins. The atoms that count as magnetic here are 2/3 of the Ba.", "Parallel spins gain 93 meV per magnetic atom by a distortion that changes the crystal's symmetry, to which an opposed order led, and the comparison allows for that."]}}